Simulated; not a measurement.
{"formula": "Hf3TiCr8", "space_group": "P3m1", "property": "relaxed structure and formation energy", "method": {"name": "r²SCAN", "program": "dft", "known_error": "On magnetic metals in our tests, it missed measured formation enthalpies by 0.08 eV per atom and volumes by 2% on average. Its competing phases and elements may have used any of our builds. Put on one zero, their energies agreed within 0.13 meV per atom in nine of ten, but about one magnetic run in fifty ended in another state."}, "notes": ["A learned potential took the relaxation's first steps, and DFT finished it. No distortion of lower symmetry was looked for, except any that an order of spins or orbitals brings, so the crystal may be unstable against one.", "The values with spin–orbit coupling rest on a further run, with no atom moved and the spins started along c. All the others leave it out.", "The hull is built from a list of measured and predicted phases of these elements, in the same method. Most of those were relaxed by a learned potential and then loosely by DFT, which in a few left the potential's cell as it was.", "In our tests the cohesive energies of 22 transition metals missed by 0.4 eV per atom on average, and a compound carries its elements' errors in proportion.", "The states at the Fermi level are averaged over about 0.1 eV.", "A label such as Hf1 counts that element's sites, in the structure's order.", "Our list of phases has no other structure of this formula, so none was compared.", "r²SCAN puts the magnetic metals Cr, Fe and Co too low in energy beside many of their compounds, so one that has been made can seem unstable, most of all where that element is among its competing phases. In our tests, the formation energies of CoSb, Co₂P, Zr₂Co, HfCo₂, FeGe, FeSi and Cr₃Si lay about 0.1 to 0.2 eV per atom above measured ones, but those of Pt's alloys with Cr or Fe (CrPt₃, FePt, FePt₃ and Fe₃Pt) lay about as far below.", "r²SCAN can give a metal moments that are too large, or that the real one lacks, and can choose the wrong order."], "caution": "Some of these results are doubtful; see the notes after them.", "structure": {"cell": {"a": 5.011, "c": 8.03}, "sites": [["Hf", "1a", 0, 0, 0], ["Hf", "1a", 0, 0, 0.381], ["Hf", "1b", "1/3", "2/3", 0.5071], ["Ti", "1b", "1/3", "2/3", 0.8824], ["Cr", "1c", "2/3", "1/3", 0.4431], ["Cr", "1c", "2/3", "1/3", 0.9417], ["Cr", "3d", 0.4969, 0.5031, 0.1884], ["Cr", "3d", 0.8357, 0.1643, 0.6959]], "relaxed_in": "r²SCAN", "before_relaxation": {"source": "a calculated one from the Alexandria database", "space_group": "P3m1", "cell": {"a": 5.012, "c": 8.017}, "sites": [["Hf", "1a", 0, 0, 0], ["Hf", "1a", 0, 0, 0.382], ["Hf", "1b", "1/3", "2/3", 0.5073], ["Ti", "1b", "1/3", "2/3", 0.8831], ["Cr", "1c", "2/3", "1/3", 0.4437], ["Cr", "1c", "2/3", "1/3", 0.9422], ["Cr", "3d", 0.4974, 0.5026, 0.1893], ["Cr", "3d", 0.8352, 0.1648, 0.6959]]}}, "values": {"formation_energy_eV_per_atom": 0.113, "energy_above_hull_meV_per_atom": 115, "cohesive_energy_eV_per_atom": 4.19, "band_gap_eV": 0.0, "states_at_fermi_level_per_eV_per_atom": 0.55, "unenhanced_sommerfeld_coefficient_mJ_per_K2_per_mol_of_atoms": 1.29, "density_g_per_cm3": 9.5, "volume_Å3_per_atom": 14.55, "magnetic_order": "antiferromagnetic", "kind_of_order_is_decided_in_this_method": true, "net_moment_μB_per_formula_unit": 0.0, "formation_energy_with_spin_orbit_eV_per_atom": 0.108, "band_gap_with_spin_orbit_eV": 0.0, "states_at_fermi_level_with_spin_orbit_per_eV_per_atom": 0.56, "dimensions_of_bonding": 3, "is_polar": true, "nearest_neighbours_Å": {"Cr–Cr": 2.46, "Hf–Cr": 2.83, "Ti–Cr": 2.84}, "neighbours": {"Hf1": "12 Cr (3 at 2.83 and 9 at 2.93 Å), 3 Ti at 3.04 Å and 1 Hf at 3.06 Å", "Hf2": "12 Cr (3 at 2.90 and 9 at 2.94 Å) and 4 Hf at 3.06 Å", "Hf3": "12 Cr (9 at 2.93 and 3 at 2.94 Å), 1 Ti at 3.01 Å and 3 Hf at 3.06 Å", "Ti": "12 Cr (3 at 2.84, 6 at 2.92 and 3 at 2.93 Å) and 4 Hf (1 at 3.01 and 3 at 3.04 Å)", "Cr1": "6 Cr (3 at 2.50 and 3 at 2.52 Å) and 6 Hf at 2.94 Å [icosahedron]", "Cr2": "6 Cr (3 at 2.46 and 3 at 2.47 Å), 3 Hf at 2.93 Å and 3 Ti at 2.93 Å [icosahedron]", "Cr3": "6 Cr at 2.46 to 2.55 Å, 1 Ti at 2.84 Å and 5 Hf (3 at 2.93 and 2 at 2.94 Å) [icosahedron]", "Cr4": "6 Cr at 2.46 to 2.54 Å, 4 Hf (1 at 2.83, 1 at 2.90 and 2 at 2.93 Å) and 2 Ti at 2.92 Å [icosahedron]"}, "lowest_mixture_of_other_formulas": [{"formula": "Cr", "share_of_atoms": 0.667}, {"formula": "Hf", "share_of_atoms": 0.208}, {"formula": "HfTi2", "space_group": "P6/mmm", "share_of_atoms": 0.125, "formation_energy_eV_per_atom": -0.017, "structure_is_from": "OQMD"}], "energy_above_that_mixture_meV_per_atom": 115}, "notes_on_the_results": {"notes": ["The formation energy is relative to hcp Hf, ω-Ti (lower in r²SCAN than its usual form) and antiferromagnetic bcc Cr.", "In its magnetic order, a distortion strains the crystal by up to 0.4%, which is averaged out in the structure that is given."]}, "run_times": {"relaxation_and_ground_state": ["The learned potential PET-OMat, first guess at the structure, which DFT may not use (12 atoms): 11 s on 4 vCPUs (AMD EPYC).", "r²SCAN single point, 16 runs (12 atoms): from 31 s (288 k-points, light settings) to 3.5 min (288 k-points, spin-polarised, light settings) on 4 vCPUs (Intel Xeon), summing to 30 min.", "r²SCAN single point, 41 runs (spin-polarised): from 22 s to 4.7 min (both of those: 12 atoms, 288 k-points, light settings) on 16 vCPUs, summing to 61 min.", "r²SCAN relaxation, 5 runs: from 11 s (12 atoms, 288 k-points, 5 steps) to 3.9 min (12 atoms, 288 k-points, spin-polarised, 7 steps) on 16 vCPUs, summing to 8.2 min.", "r²SCAN single point, with its SCF unconverged (12 atoms, 288 k-points, spin-polarised, light settings): 13 min on 4 vCPUs (Intel Xeon).", "r²SCAN single point, 2 runs (12 atoms, spin-polarised): 2.1 min (288 k-points, light settings) and 4.3 min (75 k-points) on 16 vCPUs.", "r²SCAN single point with band energies (24 atoms, 350 k-points, bands at 192 k-points, spin-polarised): 4.3 min on 16 vCPUs (AMD EPYC).", "r²SCAN single point with density of states (24 atoms, 54 k-points, 432-point k-mesh for the density of states, spin-polarised): 58 s on 16 vCPUs (AMD EPYC).", "r²SCAN+SOC single point with density of states (24 atoms, 54 k-points, 432-point k-mesh for the density of states): 4.2 min on 16 vCPUs (AMD EPYC).", "Together these used 26 vCPU-hours."]}}